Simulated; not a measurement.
{"formula": "CaAg3Rh4O12", "space_group": "Im-3", "property": "band gap", "method": {"name": "HSE06, without phonons or spin–orbit coupling", "program": "The DFT code, with its own PAW data", "known_error": "We have no test on such magnets, and in our tests on 44 magnetic insulators of 3d metals HSE06 missed the measured gap by 0.7 eV on average."}, "notes": ["In our tests on eight semiconductors of Ru or Ir, HSE06's gaps were 0.3 eV wider than measured on average, and r²SCAN's were the nearer in six.", "An atomic sphere holds only a third to three quarters of a 4d or 5d ion's spin.", "The remaining notes are on the crystal's structure and ground state.", "Without a U, r²SCAN can turn an insulating oxide or halide with moments into a metal.", "r²SCAN can give a metal moments that are too large, or that the real one lacks, and can choose the wrong order."], "caution": "Some of these results are doubtful; see the notes after them.", "values": {"band_gap_eV": 0.27, "gap_type": null, "least_direct_gap_eV": null, "sizes_of_the_largest_moments_within_atomic_spheres_μB": {"Rh": 0.53}}, "structure": {"cell": {"a": 7.571}, "sites": [["Ag", "6b", 0, 0.5, 0.5], ["Ca", "2a", 0, 0, 0], ["Rh", "8c", 0.25, 0.25, 0.25], ["O", "24g", 0, 0.1748, 0.2959]], "relaxed_in": "r²SCAN", "starting_structure": "a calculated one from the Open Quantum Materials Database"}, "ground_state": {"method": "r²SCAN", "program": "dft", "energy_above_hull_meV_per_atom": 24, "band_gap_eV": 0.0, "magnetic_order": "ferromagnetic", "kind_of_order_is_decided_in_this_method": false}, "notes_on_the_results": {"notes": ["By itself the majority spin has a gap of 1.10 eV, and the minority spin one of 0.27.", "The band edges were sought over the whole zone, but the least direct gap wasn't.", "HSE06's state is the lowest that the DFT code found in a search among other orbitals, spin states and valences, in the ground state's cell and magnetic order.", "It lies 3.5 meV per atom below the state that HSE06 reaches without a search, which has no gap.", "Atoms of Rh whose moments are alike in size in r²SCAN, at about 0.14 μB, have from 0.04 to 0.53 μB in it.", "Its electrons have less symmetry than the structure, which wasn't relaxed in that state.", "A distortion would probably widen the gap.", "The search can miss a lower state, and doesn't try orders of the charges or orbitals that need a larger cell.", "The gap is from a k-mesh of 64 points, and changes by under 1% on one of 216.", "HSE06's run for the gap ends with other moments than the ground state's: the moment on one Rh goes from 0.14 to 0.53 μB.", "HSE06 can hold up moments and open a false gap in a compound of a 4d or 5d metal that is really a metal, as many ruthenates and molybdates are.", "The remaining notes are on the crystal's structure and ground state.", "The magnetic order is undecided, since the lowest states are too close to rank with confidence."]}, "run_times": {"this_property": ["HSE06 single point (20 atoms, 4×4×4 k-mesh, spin-polarised): 91 s on 16 vCPUs (Intel Xeon).", "HSE06 search for a lower state of the electrons (20 atoms, 4×4×4 k-mesh, spin-polarised): 15 min on 16 vCPUs (Intel Xeon).", "HSE06 single point with a search for the band edges (20 atoms, 4×4×4 k-mesh, spin-polarised): 2.9 min on 16 vCPUs (Intel Xeon).", "HSE06 single point with a search for the band edges, on a denser k-mesh (20 atoms, 6×6×6 k-mesh, spin-polarised): 7.5 min on 16 vCPUs (Intel Xeon).", "Together these used 7.3 vCPU-hours."]}}